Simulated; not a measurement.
{"film": "Cu", "face": "Cu(111)", "precursor": "[Cu(iPr-amd)]2", "co_reactants": ["Zn(C2H5)2"], "abbreviations": {"HiPr-amd": "N,N'-diisopropylacetamidine, C8H18N2", "iPr-amd": "N,N'-diisopropylacetamidinate, C8H17N2"}, "about": "A calculated cycle of thermal atomic layer deposition (ALD), in growth on one face of the film itself, so it says nothing of nucleation on another material. Its values are calculated, and use a measurement only where they say so. The precursor and the process may never have been tried, and volatility wasn't calculated. * marks an adsorbed species, (g) a gas and (s) a solid. Formulas show which atoms are joined, and no multiple bonds.", "caveat": "In rev-vdW-DF2's tests of this slab with Cl, CO and an adatom, a finer k-mesh than the energies' moved an energy of adsorption by up to 0.02 eV (1.4%), a wider cell (where the site was the same) by 0.03 eV (2.2%), and more held layers by 0.04 eV (3.0%), where the percentages are of those energies' mean size.", "series": ["Thermal ALD on Cu(111) with Zn(C2H5)2, in which the metal's precursor changes", "Thermal ALD on Cu(111) from [Cu(iPr-amd)]2, in which the co-reactant changes", "Thermal ALD from [Cu(iPr-amd)]2 and Zn(C2H5)2, in which the film or its face changes"], "conditions": "[Cu(iPr-amd)]2 at 10 Pa for 2 s, then Zn(C2H5)2 at 100 Pa for 10 s, each followed by 5 s in vacuum. Single Cu(iPr-amd) units are in equilibrium with larger molecules, which are taken to land as such units with no barrier.", "method": {"slab": "The slab was cut from the crystal at rev-vdW-DF2's lattice (a = 3.608 Å), and is 6.2 Å thick, with its lowest 50% of atoms held.", "dft": "Plane-wave PAW DFT in our DFT code. Each adsorbed fragment and each step was calculated alone on a slab about 11 to 14 Å wide. Learned potentials proposed poses and paths, and rev-vdW-DF2 gave the structures and the adsorbates' harmonic vibrations. r²SCAN+rVV10, optB88-vdW and RPBE are single points on those. optB88-vdW is close kin to rev-vdW-DF2, so their agreement shows little. RPBE has no dispersion, and can leave a molecule unbound on those structures, which acts as a false barrier to its landing, so its kinetics means little for bulky precursors.", "network": "The steps were listed by rule: the loss of each ligand, the scissions of small fragments, chosen transfers of H and of ligands, and the ways to volatile products. A step outside that list may be faster. A metal complex or silane that any of our cycles doses is taken only in the pose in which it lands, even where a step makes it on the face. Some have a form that is lower by 0.2 to about 2 eV, so such a step can be far too slow. A larger ligand breaks down only by the one or two routes that a rough search with the learned potential PET-MAD found easiest, and takes H in one order. That choice matters: for one Ru precursor, adding other cycles' carbon fragments cut the growth 7 to 600 times, and the precursor's own deposition thousands of times. The co-reactant by itself runs on all this cycle's steps, which depend on the precursor's ligands, so its own deposit, and whether growth counts as self-limited, can differ greatly between cycles on one face.", "rates": "Harmonic transition-state theory, on the adsorbates' own modes less a saddle's lowest, with those under 50 cm⁻¹ raised to that, and ideal gases with their full entropy. There's no tunnelling, and equivalent paths count once. Diffusion and a molecule's landing in its adsorbed state are assumed to have no barrier. An atom joins or leaves a solid, with no barrier, as a bare adatom. On a flat face a lone one usually lies well above the solid, so the last ligand may leave more easily at a real step or island. A metal atom can also do so with one of the face's O, as at a kink, and in a further run with one halogen. Either can give etching, which may or may not be real. Where DFT's layers of a compound film's own elements, or of Al or Zn, gather into islands, atoms also pass straight between those and the solids, which can speed etching as well as growth, though a step's values are a lone adatom's. Other atoms first have to leave theirs.", "simulation": "Our own mean-field rate equations, with 15 sites a nm² and nothing fitted to measurements, ran from the clean face for up to 100 cycles. Residues can go on building up for thousands, so even a growth that isn't marked as still changing may later fall, or stop. By-products never return, one with a metal, Si or B but no C or H leaves no faster than its vapour pressure in that functional allows (where it isn't also a reactant, and the calculated solids and 100 Pa of O2 can make it up; RPBE's is often many powers of ten above the others', and can give false etching), and the face keeps its structure. In a cycle, residues stay on top and block the face, and a solid that their chemical potentials favour is only noted. The precursor was also run by itself, on the steps that all its cycles on this face share, and once more with its metal's carbides, nitrides, oxides and phosphides free to grow and one atomic layer of the film within reach. Any carbon of its own can also become graphite, with no barrier, in a third such run, and in no other. In those three its own O, and its N except on a nitride, are crowded as its other fragments are. No other solid has a surface of its own, so the model can miss the growth of an oxide that ends a real window. The cycles ended sooner only where they repeated exactly, or were very slow to integrate. Any others are marked as still changing if their deposit varied by over 5% plus 0.005 atoms a nm² in the last 30, unless they swing. A swing's mean can depend on the time steps. Bare foreign adatoms that are under 1e-20 a site name no solid, unless the face also holds islands of them, or bare carbon chains.", "crowding": "A fragment's binding weakens as in DFT's layers of it, or of one with the same two or more atoms other than H, and steeply beyond the densest, which a small cell can make too sharp for a large ligand. Any other, and NH3, is raised by the layer's spreading pressure times its van der Waals footprint, and if it's volatile by at most its binding. Any attraction in DFT's layers is left out, unless single atoms gather into islands. A gas with a calculated vapour pressure counts as volatile above 1e-4 Pa, a sharp switch that can itself start or stop the growth. Only this cycle's own layers lend their curves, so another cycle on this face may crowd the same fragment differently. A molecule that may lie on top of the layer takes almost no room, so one that evaporates slowly can pile up past a layer. A metal complex's saddle is raised as its reactants are, and any other by the mean of its two sides. There are no hydrogen bonds between unlike species, so NH3 and H2O are hindered too much. In 5678 of our rev-vdW-DF2 calculations of a fragment or a saddle in a layer of another, made after this rule was chosen, the mean rise was 0.52 eV, and 0.80 eV by this rule, whose mean error was 0.50 eV (77% of the rises' mean size). 40% of those layers were of O, CO, Cl or F, and 75% on pure metals. A full layer can jam, since a step's products need their whole size in it, which can give a false lack of growth. Growth can be very sensitive to those sizes: making one residue 7% smaller cut one cycle's a hundredfold, and giving fragments that differ only in H their own sizes, in place of one, moved some onsets by over 200 K, in several functionals alike. The model also assumes that H crowds only H, that bare metal atoms crowd only each other, that a co-reactant's own O, N, halogen, Si, B, Al or Zn species crowd only each other (but for O beside a halide or oxide precursor), and that all the rest crowd each other. In DFT's layers those groups do crowd each other. The assumption stands in for a real layer's defects and for reactions on top of it, so the groups' amounts can add up to more than a real face holds. One further run has a single group. Where a layer was calculated in two cells, and its lone fragment binds more strongly in the wider one than in the narrower, that gain is left out, as is any smaller repulsion."}, "checks_against_measurements": ["This model missed our pass mark against published processes (70% of each outcome right, and temperatures within 50 K, better than guessing their median and 75% in order). So did an earlier version, whose cases guided its changes. It ran at its own doses, on flat faces, and is fitted to no case, but wasn't built blind to any. Growth counted, self-limited or not, at any temperature that the paper tried, unless one foreign solid stayed favoured. The figures are rev-vdW-DF2's. Its new cases are too few for a pass. Of 6 processes that grew the metal, it grew it in 3, but all of those are just old cases with one more dose. In 6 that grew an oxide or a nitride, it grew no metal, but nothing else either. For 7 precursors, its temperatures of decomposition were a mean 219 K from the published ones (42% of the absolute temperature; +162 K with its sign), or 120 K (23%; +40 K) if their carbon can become graphite, against 85 K for guessing their median. Many of the published ones are only upper bounds, and one is disputed. On the old cases, which are no test of the changes, it grew the metal in 19 of the 24 that did (RPBE in 4, and rev-vdW-DF2 in 2 if every adsorbate crowds every other), and wrongly in 3 of the 11 that didn't. It was off by 78 K (16%; +58 K) in 18 lowest reported temperatures of growth, against 47 K for guessing, and by 267 K (50%; +255 K) in 8 of decomposition, or 126 K (24%; +37 K) with graphite, against 86 K. Temperatures outside 50 to 650 °C count as those ends, and without graphite 9 of the 15 precursors didn't decompose below 650 °C. Most of the processes that grew the metal burn the ligands of Ru, Rh or Ir, and none confirms the model's growth from a chloride, or of a silicide or an aluminide.", "The model also missed our pass mark on published processes for Co, Cu, Ni, Pt, W and four nitrides, with no silicide or aluminide among them. They were listed beforehand, but the model was then changed after runs on closely related cycles, and a few weren't calculated. In rev-vdW-DF2 it grew the metal in 13 of 15 that did (7 if every adsorbate crowds every other, and 4 in RPBE), though two of those were only a Cu precursor's own decomposition. The count stayed at 13 until more of nitrogen's steps were added, which made it 14, but that came after these results had been seen, so the gain is no test. It grew the metal in just 2 of 12 more that had been set aside as poorer tests. It grew a conducting nitride in 2 of 10 that did, and only from 450 °C. Of 28 that gave an oxide, another nitride or nothing, it wrongly grew the conductor in 11 (4 with that crowding), and nothing in 14. With O₂ or O₃ as the only co-reactant, all 12 processes of Co, Cu, Ni and W really gave oxides, but it gave the metal in 7. It was off by a mean 122 K (23% of the absolute temperature; +89 K with its sign) in 11 lowest reported temperatures of growth, most of all on the nitrides, against 79 K for guessing their median. In 11 temperatures of decomposition, many only bounds and none on Cu or Ni, it was off by 264 K (51%; +264 K), or 135 K (26%; +84 K) with graphite, against 66 K. Those figures count as 650 °C the 2 that didn't grow below that, and the 7 that didn't decompose (1 with graphite).", "Against the tabulated enthalpies of 26 whole reactions of 12 precursors (halides, carbonyls and RuO₄), for each molecule of precursor, the mean absolute error was 1.57 eV (47% of the mean size) in rev-vdW-DF2, 1.59 (47%) in r²SCAN+rVV10, 1.94 (57%) in optB88-vdW and 1.76 (52%) in RPBE. Every one was too far uphill in every method, so the methods' spread doesn't show this error. VASP repeated three of them in all but RPBE, and was a further 0.05 to 0.36 eV uphill (2% to 13% of the error). In rev-vdW-DF2, 93 differences between them of over 0.3 eV (5.1 on average) were 15% off, and 95% had the right sign. So rev-vdW-DF2 missed our pass mark (0.5 eV and 15%). For 3 that burn two precursors' ligands, the mean absolute error was 5.53 eV (8.9% of the mean size) in rev-vdW-DF2, 4.46 (7.1%) in r²SCAN+rVV10, 5.67 (9.1%) in optB88-vdW and 4.88 (7.8%) in RPBE. So rev-vdW-DF2 missed our pass mark (the same).", "Against 15 barriers of small molecules on Ru, Rh, Ir and NiAl, derived from measurements (three are those of functionals that match molecular beams, one of them RPBE), the mean absolute error was 0.41 eV (46% of the mean size) in rev-vdW-DF2, 0.50 (55%) in r²SCAN+rVV10, 0.35 (39%) in optB88-vdW and 0.16 (18%) in RPBE. On average rev-vdW-DF2 put the 7 from the gas 0.56 eV (77%) too low, the 5 splittings on the surface 0.29 eV (31%) too low and the 3 recombinations 0.28 eV (22%) too high. In rev-vdW-DF2, 29 differences between them of over 0.2 eV (0.87 on average) were 58% off, and 86% had the right sign. So rev-vdW-DF2 missed our pass mark (0.2 eV and 25%, with differences under 50% off and 85% right in sign). RPBE met it. Trends between faces are barely tested. No measured case had a halogen, a precursor or a large ligand, or was on Mo or a silicide.", "Against 9 binding energies of H, O and small molecules on Ru, Rh and Ir, derived from measurements, the mean absolute error was 0.33 eV (29% of the mean size) in rev-vdW-DF2, 0.49 (43%) in r²SCAN+rVV10, 0.33 (29%) in optB88-vdW and 0.29 (25%) in RPBE. In rev-vdW-DF2, all of them were too strong. RPBE's error is mostly that of NH₃ and two alkanes, which it binds too weakly or not at all. In rev-vdW-DF2, 7 differences between them of over 0.2 eV (0.61 on average) were 25% off, and 100% had the right sign. So rev-vdW-DF2 missed our pass mark (0.2 eV and 25%, with differences under 50% off and 85% right in sign). Trends between faces are barely tested. No measured case had a halogen, a precursor or a large ligand, or was on Mo or a compound."], "this_network": {"fragments": 74, "steps": {"with a saddle": 104, "with an estimated top": 1, "dropped, since a fragment of theirs falls apart by itself": 1}, "layers": 14}, "how_steps_are_given": "Each functional's list is the reaction energy and the barrier (electronic, in eV), and log10 of the rate constant per second at 200, 300 and 400 °C. All are for the bare face, and count from reactants that lie apart, so crowding changes them. A rate is the constant times each reactant's coverage, and a landing's is for one site at its dose's pressure. The bonds and the prefactor are rev-vdW-DF2's, and the prefactor goes with the electronic barrier at 300 °C. The lists of fastest steps rank only scissions, chosen transfers and desorption, and not additions or most other reverse steps, which may be faster.", "cycle": {"simulation": "rev-vdW-DF2's at 75 °C", "outcome": "growth; the deposit rises steeply with a longer dose of [Cu(iPr-amd)]2, to several layers", "its last cycle's balance for each Cu atom, to two figures, without traces but with side reactions, which an endless supply of gas can make huge": "0.5 [Cu(iPr-amd)]2(g) + 0.47 Zn(C2H5)2(g) → Cu(s) + 0.3 Zn(iPr-amd)(C2H5)(g) + 0.17 Zn(g) + 0.42 HiPr-amd(g) + 0.28 CH3CH(CH3)NC(CH3)NC(CH3)CH3(g) + 0.43 C2H4(g) + 0.2 C2H6(g) + 0.047 H2(g)", "route": "One closed route along that cycle's net flows, for one unit of Cu. Others run beside it, so its net reaction needn't be the balance. On balance this route takes up no Zn(C2H5)2.", "net": {"reaction": "1/2 [Cu(iPr-amd)]2(g) → Cu(s) + 1/2 HiPr-amd(g) + 1/2 CH3CH(CH3)NC(CH3)NC(CH3)CH3(g)", "electronic energy, and free energy at 200, 300 and 400 °C with each gas at 1 bar, in eV": {"rev-vdW-DF2": [-0.09, -0.66, -0.77, -0.88], "r²SCAN+rVV10": [-0.15, -0.72, -0.83, -0.95], "optB88-vdW": [-0.02, -0.59, -0.7, -0.81], "RPBE": [-0.32, -0.89, -1.0, -1.11]}, "agreement": "The functionals agree on the sign at 300 °C, where they differ by up to 0.30 eV, or 36% of its mean size.", "by_other_methods": {"about": "Enthalpy at 298 K, partly from measurement. The gases and the solid's free atoms are in each method, in Gaussians, with rev-vdW-DF2's vibrations. The atoms condense by their elements' measured enthalpies of sublimation (CRC Handbook, 2000), and a compound forms from its elements in rev-vdW-DF2. It has no spin–orbit coupling, whose lowering of a heavy atom would put deposition further downhill. No rate or simulation uses it. Against the tabulated enthalpies of 12 reductions of gaseous halides and oxides by H₂, the mean absolute error was 0.46 eV (20% of the mean size) in ωB97M-V, 0.55 (23%) in ωB97M(2) and 0.35 (15%) in CCSD(T). So ωB97M-V missed our pass mark (0.5 eV and 15%). On the 26 reactions by which the slabs' methods were checked, the mean absolute error was 0.72 eV (21% of the mean size) in ωB97M-V, 0.85 (25%) in ωB97M(2) and 0.32 (9.4%) in CCSD(T). On the 3 that burn ligands, the mean absolute error was 1.68 eV (2.7% of the mean size) in ωB97M-V, 1.68 (2.7%) in ωB97M(2) and 0.32 (2.1%) in CCSD(T) (on the 1 that gave a value). No scored case had Rh or Ir.", "enthalpy_at_25_°C_eV": {"ωB97M-V": -0.06, "ωB97M(2)": 0.32}}}, "doses": [{"dose": "[Cu(iPr-amd)]2", "sum": "1/2 [Cu(iPr-amd)]2(g) → Cu(s) + 1/2 HiPr-amd(g) + 1/2 CH3CH(CH3)NC(CH3)NC(CH3)CH3(g)", "steps": [{"step": "[Cu(iPr-amd)]2(g) → 2 Cu(iPr-amd)*", "times": "1/2", "rev-vdW-DF2": [-1.48, 0.0, 3.6, 3.6, 3.5], "r²SCAN+rVV10": [-2.2, 0.0, 3.6, 3.6, 3.5], "optB88-vdW": [-1.76, 0.0, 3.6, 3.6, 3.5], "RPBE": [1.19, 1.19, -14.8, -12.5, -10.8]}, {"step": "Cu(iPr-amd)* → Cu* + iPr-amd*", "rev-vdW-DF2": [0.18, 0.39, 8.2, 8.9, 9.4], "r²SCAN+rVV10": [0.2, 0.37, 8.4, 9.0, 9.5], "optB88-vdW": [0.2, 0.4, 8.0, 8.8, 9.3], "RPBE": [0.36, 0.73, 4.5, 5.8, 6.8], "bonds_at_the_saddle": "Cu–N 3.59 Å", "log10_prefactor": 12.3}, {"step": "iPr-amd* → CH3CH(CH3)NC(CH3)NC(CH3)CH3* + H*", "times": "1/2", "rev-vdW-DF2": [0.65, 1.07, 3.3, 5.0, 6.3], "r²SCAN+rVV10": [0.49, 1.08, 3.2, 5.0, 6.2], "optB88-vdW": [0.74, 1.12, 2.8, 4.6, 5.9], "RPBE": [0.98, 1.2, 2.0, 3.9, 5.3], "bonds_at_the_saddle": "C–H 1.86 Å", "log10_prefactor": 14.5}, {"step": "iPr-amd* + H* → HiPr-amd*", "times": "1/2", "rev-vdW-DF2": [-0.19, 0.75, 5.6, 7.0, 8.0], "r²SCAN+rVV10": [0.04, 0.89, 4.2, 5.8, 7.0], "optB88-vdW": [-0.23, 0.8, 5.2, 6.6, 7.7], "RPBE": [-0.55, 0.78, 5.4, 6.8, 7.8], "bonds_at_the_saddle": "N–H 1.54 Å", "log10_prefactor": 13.6}, {"step": "HiPr-amd* → HiPr-amd(g)", "times": "1/2", "rev-vdW-DF2": [1.07, 1.07, 7.7, 9.5, 10.8], "r²SCAN+rVV10": [1.36, 1.36, 4.6, 6.9, 8.6], "optB88-vdW": [1.24, 1.24, 5.8, 8.0, 9.5], "RPBE": [-0.47, 0.0, 13.0, 13.1, 13.1], "log10_prefactor": 18.9}, {"step": "CH3CH(CH3)NC(CH3)NC(CH3)CH3* → CH3CH(CH3)NC(CH3)NC(CH3)CH3(g)", "times": "1/2", "rev-vdW-DF2": [1.03, 1.03, 9.4, 11.2, 12.4], "r²SCAN+rVV10": [1.54, 1.54, 3.9, 6.7, 8.6], "optB88-vdW": [1.11, 1.11, 8.5, 10.5, 11.8], "RPBE": [-1.11, 0.0, 13.0, 13.1, 13.1], "log10_prefactor": 20.2}, {"step": "Cu* → Cu(s)", "reaction_energy_eV": {"rev-vdW-DF2": -0.81, "r²SCAN+rVV10": -0.97, "optB88-vdW": -0.76, "RPBE": -0.7}}]}]}, "competing_reactions": {"fastest_steps_of_each_reactant_and_ligand": {"Cu(iPr-amd)*": [{"step": "Cu(iPr-amd)* → Cu* + iPr-amd*", "values": "as above"}, {"step": "Cu(iPr-amd)* → Cu(CH3CH(CH3)NC(CH3)NC(CH3)CH3)* + H*", "rev-vdW-DF2": [-0.06, 0.79, 6.9, 8.1, 8.9], "r²SCAN+rVV10": [-0.04, 0.82, 6.5, 7.8, 8.6], "optB88-vdW": [-0.01, 0.83, 6.4, 7.6, 8.5], "RPBE": [-0.53, 0.73, 7.5, 8.6, 9.3], "bonds_at_the_saddle": "C–H 1.62 Å", "log10_prefactor": 15.0}, {"step": "Cu(iPr-amd)* + H* → Cu* + HiPr-amd*", "note": "Its top is the highest of several saddles.", "rev-vdW-DF2": [-0.01, 0.77, 5.3, 6.7, 7.6], "r²SCAN+rVV10": [0.24, 0.88, 4.1, 5.6, 6.8], "optB88-vdW": [-0.03, 0.81, 4.8, 6.3, 7.3], "RPBE": [-0.19, 0.99, 2.9, 4.7, 6.0], "bonds_at_the_saddle": "Cu–N 1.99 Å, N–H 1.62 Å", "log10_prefactor": 13.4}, {"step": "Cu(iPr-amd)* → Cu(iPr-amd)(g)", "rev-vdW-DF2": [2.94, 2.94, -11.4, -6.1, -2.4], "r²SCAN+rVV10": [3.56, 3.56, -18.1, -11.6, -7.1], "optB88-vdW": [3.12, 3.12, -13.3, -7.7, -3.8], "RPBE": [1.17, 1.17, 7.4, 9.4, 10.8], "log10_prefactor": 19.7}], "iPr-amd*": [{"step": "iPr-amd* → CH3CH(CH3)NC(CH3)NC(CH3)CH3* + H*", "values": "as above"}], "C2H5*": [{"step": "C2H5* → C2H4* + H*", "rev-vdW-DF2": [0.1, 0.73, 6.2, 7.4, 8.2], "r²SCAN+rVV10": [0.03, 0.69, 6.7, 7.8, 8.5], "optB88-vdW": [0.12, 0.81, 5.4, 6.7, 7.6], "RPBE": [0.2, 0.87, 4.8, 6.2, 7.2], "bonds_at_the_saddle": "C–H 1.56 Å", "log10_prefactor": 13.8}, {"step": "C2H5* → CH3CH* + H*", "rev-vdW-DF2": [0.64, 1.13, 2.2, 4.0, 5.3], "r²SCAN+rVV10": [0.53, 1.09, 2.6, 4.4, 5.6], "optB88-vdW": [0.72, 1.21, 1.3, 3.3, 4.7], "RPBE": [0.73, 1.24, 1.0, 3.0, 4.5], "bonds_at_the_saddle": "C–H 1.83 Å", "log10_prefactor": 14.0}, {"step": "C2H5* → CH2* + CH3*", "rev-vdW-DF2": [1.02, 1.55, -2.9, -0.1, 1.8], "r²SCAN+rVV10": [0.8, 1.52, -2.6, 0.1, 2.0], "optB88-vdW": [1.1, 1.58, -3.2, -0.4, 1.6], "RPBE": [1.22, 1.67, -4.2, -1.2, 0.9], "bonds_at_the_saddle": "C–C 2.34 Å", "log10_prefactor": 13.5}]}, "the_precursor_alone": {"about": "One dose and purge of the precursor on the clean face at 400 °C, in rev-vdW-DF2's simulation.", "gases_given_off_less_taken_up_per_nm2": {"CH3CH(CH3)NC(CH3)NC(CH3)CH3(g)": 18000, "[Cu(iPr-amd)]2(g)": -10000, "H2(g)": 7600, "HiPr-amd(g)": 2800, "CH3CN(g)": 0.072, "CH3CCH(g)": 0.026, "CH4(g)": 0.018}, "left_on_each_nm2": {}, "one_of_its_routes": "[Cu(iPr-amd)]2(g) → 2 Cu(s) + 2 CH3CH(CH3)NC(CH3)NC(CH3)CH3(g) + H2(g)", "steps": [{"step": "[Cu(iPr-amd)]2(g) → 2 Cu(iPr-amd)*", "values": "as above"}, {"step": "Cu(iPr-amd)* → Cu* + iPr-amd*", "times": "2", "values": "as above"}, {"step": "iPr-amd* → CH3CH(CH3)NC(CH3)NC(CH3)CH3* + H*", "times": "2", "values": "as above"}, {"step": "CH3CH(CH3)NC(CH3)NC(CH3)CH3* → CH3CH(CH3)NC(CH3)NC(CH3)CH3(g)", "times": "2", "values": "as above"}, {"step": "2 H* → H2*", "rev-vdW-DF2": [0.37, 0.91, 4.5, 6.2, 7.4], "r²SCAN+rVV10": [0.67, 1.01, 3.6, 5.4, 6.7], "optB88-vdW": [0.27, 0.94, 4.3, 6.0, 7.2], "RPBE": [0.19, 0.94, 4.3, 6.0, 7.2], "bonds_at_the_saddle": "H–H 1.00 Å", "log10_prefactor": 14.2}, {"step": "H2* → H2(g)", "rev-vdW-DF2": [0.04, 0.04, 11.2, 11.1, 11.0], "r²SCAN+rVV10": [0.05, 0.05, 11.1, 11.1, 11.0], "optB88-vdW": [0.05, 0.05, 11.1, 11.0, 11.0], "RPBE": [-0.02, 0.0, 11.9, 11.6, 11.5], "log10_prefactor": 11.4}, {"step": "Cu* → Cu(s)", "times": "2", "values": "as above"}]}, "by_thermodynamics": {"about": "Each reactant's most favourable overall reaction by itself or with the film, whatever its rate, among the calculated solids and this network's gases, by rev-vdW-DF2's free energy at 300 °C.", "[Cu(iPr-amd)]2": {"reaction": "[Cu(iPr-amd)]2(g) → 2 Cu(s) + 15/2 C(s) + 2 N2(g) + 17/2 CH4(g)", "electronic energy, and free energy at 200, 300 and 400 °C with each gas at 1 bar, in eV": {"rev-vdW-DF2": [-4.0, -11.11, -12.42, -13.7], "r²SCAN+rVV10": [-4.18, -11.29, -12.59, -13.87], "optB88-vdW": [-4.13, -11.24, -12.54, -13.82], "RPBE": [-5.37, -12.48, -13.78, -15.06]}, "agreement": "The functionals agree on the sign at 300 °C, where they differ by up to 1.36 eV, or 11% of its mean size."}, "Zn(C2H5)2": {"reaction": "Cu(s) + Zn(C2H5)2(g) → CuZn(s) + 3/2 C(s) + 5/2 CH4(g)", "electronic energy, and free energy at 200, 300 and 400 °C with each gas at 1 bar, in eV": {"rev-vdW-DF2": [-2.45, -3.23, -3.38, -3.52], "r²SCAN+rVV10": [-2.71, -3.5, -3.64, -3.78], "optB88-vdW": [-2.42, -3.21, -3.36, -3.49], "RPBE": [-2.02, -2.81, -2.95, -3.09]}, "agreement": "The functionals agree on the sign at 300 °C, where they differ by up to 0.69 eV, or 21% of its mean size."}}, "decomposition_in_the_gas": {"method": "Single points in Gaussian bases in our DFT code, on PBE0-D3(BJ) structures, for the single steps that a search with the learned potential OrbMol-v2 found likeliest. Saddles have transition-state theory's rates, and bonds that break without one a ceiling, from rejoining at every collision. The rates are for 10 Pa of the vapour in 100 Pa of N2, and are forward ones alone, so less is lost where the products rejoin. Surfaces, chains and routes of several steps aren't counted, and can be far faster. Against 5 measured rates of silanes' and aluminium alkyls' eliminations at high pressure, the rates were off by a mean factor of 18.1 in ωB97M-V, 19.8 in PBE0-D3(BJ) and 86.0 in r²SCAN-D4. As free-energy barriers, in ωB97M-V, 8 differences between them of over 0.2 eV (0.68 on average) were 29% off, and 100% had the right sign. So ωB97M-V missed our pass mark (tenfold, with differences under 50% off and 85% right in sign). No transition metal's rate was checked, nor the slowing at low pressure. These rates aren't in the simulation.", "[Cu(iPr-amd)]2": {"fastest_at_400_°C": "Cu(iPr-amd) → CuH + CH3CH(CH3)NC(CH3)NC(CH3)CH3", "doubts": ["These are the rates of the route through single Cu(iPr-amd) alone, and neither the vapour's rate nor a ceiling on it: at 300 °C it's mostly oligomers, which may decompose far faster by themselves."], "log10 of the calculated channels' forward rate per second at 200, 300 and 400 °C": {"ωB97M-V": [-9.6, -4.2, -0.9], "PBE0-D3(BJ)": [-11.1, -5.0, -1.5], "r²SCAN-D4": [-12.3, -6.6, -3.1], "ωB97M(2)": [-13.4, -6.9, -2.8]}, "notes_on_the_results": {"doubts": ["The splitting of Cu2(iPr-amd)2 isn't counted as decomposition. In ωB97M-V, under 0.1% of the formula units in 10 Pa are single Cu(iPr-amd) at 100 °C, and under 0.1% at 400 °C. The total lacks their reactions with each other, and the oligomers' own channels."]}}, "Zn(C2H5)2": {"fastest_at_400_°C": "Zn(C2H5)2 → Zn(C2H5) + C2H5", "doubts": ["The total lacks Zn(C2H5)2 → Zn(CH3CH) + C2H6, which has no rate but may be faster."], "log10 of a ceiling on the calculated channels' forward rate per second at 200, 300 and 400 °C": {"ωB97M-V": [-8.5, -4.7, -1.7], "PBE0-D3(BJ)": [-8.0, -4.0, -0.7], "r²SCAN-D4": [-6.4, -2.9, 0.0], "ωB97M(2)": [-8.7, -5.0, -2.1], "CCSD(T)": [-8.4, -4.7, -2.1]}}}}, "simulated_growth": {"about": "Simulated every 25 °C. Growth is the metal's atoms a nm² in the last cycle, and counts from 0.15. It's unlimited, as in chemical vapour deposition, if it's over 30 or if a dose of the precursor by itself still deposits over a quarter as much after 200 to 1,900 s of it, on the shared steps, which lack any traps or routes that this cycle's add. That deposit may then still be changing, by tenfold or more. What one reactant deposits otherwise is named at about that share, and etching is a net loss of the metal. Such rates assume an endless supply of gas. Self-limited growth needn't be saturated, since the cycle may clear the residues that stop a reactant by itself. A window is where growth is self-limited, the metal's share of the deposit is within 9 at.% of the film's, the precursor doesn't go on depositing with its residues, and no foreign solid is named. One is named only if it's favoured at the end of every dose (in unlimited growth, of the precursor's), among the elements and the incomplete set of compounds, nearly all binary, that were calculated. The face also has to hold over one atom a nm² of each of its foreign elements, even if only in whole ligands, so a solid may be favoured within a window too. Of several, the one that gains most for each of its atoms is named, though another may be more stable. Wherever growth passed those tests as self-limited, up to five cycles were also run with the precursor's dose 100 times as long, and likewise with that of any co-reactant with Al or Zn. The precursor's part of a deposit is its metal, and that co-reactant's is all the rest. Unless that part was then under 4.5 atoms a nm², or under 7.5 times the usual growth, whole runs followed with the dose 10 and 100 times as long, and one that swings gives its mean. A rise from one length to the next is steep if each usual dose's length adds over 0.15 atoms a nm², and over a quarter of the usual growth. Growth doesn't count as self-limited where that part passes 45 atoms a nm² (80 for the precursor on a metal, with a co-reactant of Si or B, or with one of Al or Zn where the precursor alone deposits under 0.15) with or after a steep rise, even if it then levels off. Where the hundredfold dose gave under 45, but over 13.5 and over 22.5 times the usual growth, a dose 1,000 times as long was run too, which counts only if its own rise is steep. All those runs start from the clean face, which a longer dose can poison sooner, so a rise can be missed. The amounts are given up to 400 °C, and not for the further runs. All four functionals put every checked deposition from a halide, a carbonyl or RuO4 too far uphill, by about half of its enthalpy's mean size, so a lack of growth, or etching, may be false even where they agree.", "doubt": "As the precursor lands, a ligand already lets go of much of its hold on the metal, so its binding includes that, and its first barriers aren't those of the whole molecule. Whether a search finds such a form is partly chance, and can make similar precursors' binding differ by over 2 eV. The precursor's carbon has no sink in the model's main runs, so any that stays shuts the face, and limits the growth by assumption. A lack of deposition by the precursor alone, or a window's upper end, is therefore no sign that it's stable. In the other limit, if its carbon can also become graphite with no barrier, which may be too easy, the precursor alone first goes on depositing at 50 °C in rev-vdW-DF2. Only bare C atoms and chains become graphite, so any other fragments can jam the face, and delay that by over 100 K. Zn leaves as fast as its vapour pressure in the model allows at 50 to 100 °C in rev-vdW-DF2; 200 to 650 °C in r²SCAN+rVV10. That rate is an upper bound, and the pressure can be several powers of ten off, so any etching, onset or end of growth there is unsure. Whether rev-vdW-DF2 has a window rests on which adsorbates are assumed to crowd each other.", "rev-vdW-DF2": {"outcomes": {"50 °C": "self-limited growth", "75 °C": "growth; the deposit rises steeply with a longer dose of [Cu(iPr-amd)]2, to several layers", "100 to 300 °C": "unlimited growth", "325 to 650 °C": "unlimited growth, with solid C favoured"}, "°C": [100, 150, 200, 250, 300, 350, 400], "Cu in a cycle": [45, 100, 250, 1200, 4300, 12000, 21000], "Cu from the precursor alone, with no sink for its carbon": [5.0, 32, 250, 1200, 4300, 12000, 21000], "Cu from the precursor alone, if its residues can form solids, and its carbon graphite, with no barrier": [5.0, 32, 250, 1200, 4300, 12000, 21000], "atoms a nm² in a cycle with longer doses of [Cu(iPr-amd)]2": {"75 °C": {"times as long": [1, 10, 100], "Cu": [14, 54, 100]}}, "C left in broken ligands by its first dose": [4.0, 13, 1.1, 0.5, 0.12, 0.018, 0.015]}, "r²SCAN+rVV10": {"outcomes": {"50 to 75 °C": "growth, off the film's composition, with solid Cu5Zn8 favoured; the co-reactant by itself, from the clean face, goes on depositing its own metal", "100 to 275 °C": "unlimited growth, off the film's composition, with solid Cu5Zn8 favoured; the co-reactant by itself, from the clean face, goes on depositing its own metal", "300 to 625 °C": "unlimited growth, off the film's composition, with solid C favoured; the co-reactant by itself, from the clean face, goes on depositing its own metal", "650 °C": "unlimited growth, with solid C favoured"}, "°C": [100, 150, 200, 250, 300, 350, 400], "Cu in a cycle": [9.4, 640, 6100, 31000, 110000, 210000, 200000], "Zn in a cycle": [90, 2100, 25000, 190000, 1000000, 4200000, 9100000], "Cu from the precursor alone, with no sink for its carbon": [5.7, 550, 5900, 31000, 110000, 210000, 200000], "Cu from the precursor alone, if its residues can form solids, and its carbon graphite, with no barrier": [5.7, 550, 5900, 31000, 110000, 210000, 200000], "atoms from Zn(C2H5)2 alone, in one dose after a long exposure of the clean face": [90, 2100, 25000, 190000, 1000000, 4200000, 9100000], "C left in broken ligands by its first dose": [11, 10, 10, 10, 4.0, 2.3, 2.2]}, "optB88-vdW": {"outcomes": {"50 to 75 °C": "self-limited growth", "100 to 350 °C": "unlimited growth", "375 to 650 °C": "unlimited growth, with solid C favoured"}, "°C": [100, 150, 200, 250, 300, 350, 400], "Cu in a cycle": [22, 180, 440, 2200, 8400, 24000, 55000], "Cu from the precursor alone, with no sink for its carbon": [11, 61, 430, 2200, 8400, 24000, 55000], "Cu from the precursor alone, if its residues can form solids, and its carbon graphite, with no barrier": [11, 61, 430, 2200, 8400, 24000, 55000], "atoms a nm² in a cycle with longer doses of [Cu(iPr-amd)]2": {"75 °C": {"times as long": [1, 10, 100], "Cu": [9.0, 25, 83]}}, "C left in broken ligands by its first dose": [2.7, 9.6, 1.2, 0.52, 0.43, 0.065, 0.022]}, "RPBE": {"outcomes": {"50 to 650 °C": "no growth of Cu"}, "°C": [100, 150, 200, 250, 300, 350, 400], "Cu in a cycle": [0, 0, 0, 0, 0, 0, 0], "Cu from the precursor alone, with no sink for its carbon": [0, 0, 0, 0, 0, 0, 0], "Cu from the precursor alone, if its residues can form solids, and its carbon graphite, with no barrier": [0, 0, 0, 0, 0, 0, 0], "C left in broken ligands by its first dose": [0, 0, 0, 0, 0.013, 0.092, 0.44], "at_400_°C_where_the_cycles_give_no_growth": {"left_on_each_nm2": {}, "most_limiting_step": "Cu(iPr-amd)* → Cu* + iPr-amd*, in the dose and purge of [Cu(iPr-amd)]2. Its barrier on the bare face is 0.73 eV. Made ten times faster both ways, it raises the growth a few cycles later from 0.00011 to 0.00052, the most of 24 tried that pile up no residue. Over the last 20 of 200 more cycles the mean growth is 0.00052 with that haste, and 0.00011 without. It makes a bare adatom, which real growth may not need."}}, "rev-vdW-DF2, if every adsorbate crowds every other": {"50 °C": "unlimited growth", "75 to 150 °C": "no growth of Cu", "175 to 325 °C": "unlimited growth", "350 to 650 °C": "unlimited growth, with solid C favoured"}}, "one_simulated_cycle": {"about": "Cycle 41 of rev-vdW-DF2's simulation at 75 °C, on each nm². Only the largest amounts are given.", "doses": [{"dose": "[Cu(iPr-amd)]2", "gases_given_off_less_taken_up": {"[Cu(iPr-amd)]2(g)": -6.9, "HiPr-amd(g)": 5.0, "Zn(iPr-amd)(C2H5)(g)": 4.1, "CH3CH(CH3)NC(CH3)NC(CH3)CH3(g)": 3.5}, "left_after_its_purge": {"Zn*": 17, "Zn(iPr-amd)*": 0.57, "CH3CH(CH3)NC(CH3)NC(CH2)CH3*": 0.38, "CH3CH(CH3)NC(CH3)NC(CH2)CH2*": 0.17, "Cu(CH3CH(CH3)NC(CH3)NC(CH3)CH3)*": 0.17}}, {"dose": "Zn(C2H5)2", "gases_given_off_less_taken_up": {"Zn(C2H5)2(g)": -6.5, "C2H4(g)": 6.0, "C2H6(g)": 2.8, "Zn(g)": 2.3, "HiPr-amd(g)": 0.8, "H2(g)": 0.64, "CH3CH(CH3)NC(CH3)NC(CH3)CH3(g)": 0.42}, "left_after_its_purge": {"Zn*": 18, "Zn(C2H5)*": 4.1, "H*": 0.11, "Cu(CH3CH(CH3)NC(CH3)NC(CH3)CH3)*": 0.088}}]}, "simulated_window_up_to_400_°C": {"rev-vdW-DF2": "50 °C", "r²SCAN+rVV10": "none", "optB88-vdW": "50 to 75 °C", "RPBE": "none", "agreement": "The functionals disagree on whether there is one.", "rev-vdW-DF2, if every adsorbate crowds every other": "none", "what the precursor's own deposition leaves of each window if its carbon can also become graphite with no barrier": {"rev-vdW-DF2": "50 °C", "optB88-vdW": "50 to 75 °C"}, "solids_within_a_cycle": "At 75 °C rev-vdW-DF2 favours solid Cu5Zn8 after Zn(C2H5)2, by 0.09 eV an atom. The model keeps such atoms on top, for another dose to remove, so a real film may be less pure, or that solid."}}